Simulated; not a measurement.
{"formula": "TiCuSn", "space_group": "P6_3mc", "property": "surface energy and work function", "of": {"face": "(0 0 0 1)", "terminations": ["half a plane of Ti, with Cu at 1.22 Å beneath it as cut", "half a plane of Ti, with Sn at 1.48 Å beneath it as cut"]}, "method": {"name": "r²SCAN on a slab", "program": "dft", "known_error": "In our r²SCAN tests on four faces of Fe and Ni, work functions were 0.25 to 1.0 eV too low, and Fe's mean surface energy matched measurement; other magnets' are untested."}, "notes": ["Those differ slightly, which adds to the error of any difference between the runs, and can by itself fail a check.", "The slab was started in the crystal's magnetic order, and no other was tried at the face.", "The surface stress is rough: in our test on one face of a metal, it went from 0.8 to 1.9 N/m with the mesh and the thickness.", "The moments are sizes, for each element's outermost atoms, however deep those lie. Each is within a sphere whose radius is about 0.4 of its atom's shortest bond, so a change in that bond at the face changes the value by that alone.", "The cut leaves half of one plane on each side, and a face that ends in a whole plane can have very different values.", "The cut breaks 18.2 Ti–Cu (2.80 to 3.11 Å), 18.2 Ti–Sn (2.93 to 2.97 Å), 6.1 Cu–Sn (2.71 Å) and 6.1 Ti–Ti (3.05 Å) bonds per nm², for the two new faces together.", "The slab's two sides differ, so its energy and stress are their means, and any pair of numbers is in the order of the terminations.", "The slab is bare and stoichiometric. A learned potential (PET-OMat) chose its cut and starting positions, from which r²SCAN relaxed it, with its middle held. A reconstruction may have been missed, and no other thickness was tried.", "The values leave out spin–orbit coupling."], "caution": "The crystal's structure or ground state is in some doubt; see the notes after the results.", "values": {"mean_surface_energy_J_per_m2": 1.32, "work_function_eV": [3.18, 3.47], "mean_tensile_surface_stress_averaged_over_directions_N_per_m": 0.7, "outer_atoms_move_out_from_slab_middle_A": [{"Ti": -0.35}, {"Ti": -0.35}], "moment_within_spheres_of_topmost_atoms_μB": [{"Ti": 1.15}, {"Ti": 0.97}], "their_moment_within_spheres_in_the_crystal_μB": [{"Ti": 0.41}, {"Ti": 0.41}]}, "structure": {"cell": {"a": 4.367, "c": 6.098}, "sites": [["Ti", "2a", 0, 0, 0], ["Cu", "2b", "1/3", "2/3", 0.2008], ["Sn", "2b", "1/3", "2/3", 0.7568]], "relaxed_in": "r²SCAN", "starting_structure": "a calculated one from the Materials Project", "slab": {"atoms": 24, "thickness_A": 12.2, "surface_cell": {"a": 4.37, "b": 7.56, "gamma": 90.0}}}, "ground_state": {"method": "r²SCAN", "program": "dft", "energy_above_hull_meV_per_atom": 8, "magnetic_order": "antiferromagnetic", "kind_of_order_is_decided_in_this_method": false}, "notes_on_the_results": {"notes": ["Another cut of this face gives 1.41 J/m², as the mean of its two sides.", "The remaining notes are on the crystal's structure and ground state.", "The magnetic order is undecided, since the lowest states are too close to rank with confidence. Only some starts reach its moments, and DFT often gives such a metal moments that the real one lacks, so this one's may not be real."]}, "run_times": {"this_property": ["The learned potential PET-OMat, first guess at the structure, which DFT may not use (12 atoms): 14 s on 4 vCPUs (AMD EPYC).", "The learned potential PET-OMat, screening and relaxations of candidate slabs, 3 runs (at most 96 atoms): from 47 s (1 face) to 3.2 min (13 faces) on 16 vCPUs, summing to 5.5 min.", "r²SCAN relaxation in a fixed cell, 3 runs (spin-polarised, cell with vacuum): from 2.2 min (24 atoms, 45 k-points, 4 steps) to 4.2 min (36 atoms, 36 k-points, 5 steps) on 16 vCPUs (AMD EPYC), summing to 8.9 min.", "r²SCAN single point, 4 runs (spin-polarised): from 73 s (12 atoms, 1,144 k-points) to 5.6 min (36 atoms, 78 k-points, cell with vacuum) on 16 vCPUs (AMD EPYC), summing to 11 min.", "r²SCAN relaxation in a fixed cell, 2 runs (spin-polarised, cell with vacuum): 2.0 h (48 atoms, 30 k-points, 6 steps) and 7.2 h (72 atoms, 18 k-points, 5 steps) on 16 vCPUs (AMD EPYC).", "r²SCAN single point, 4 runs (spin-polarised): from 96 s (24 atoms, 567 k-points) to 9.1 min (72 atoms, 39 k-points, cell with vacuum) on 16 vCPUs (AMD EPYC), summing to 18 min.", "r²SCAN single point (24 atoms, 104 k-points, spin-polarised, cell with vacuum): 7.2 min on 16 vCPUs (AMD EPYC).", "Together these used 160 vCPU-hours.", "These runs were for 5 cuts of its faces together."]}}